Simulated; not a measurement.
{"formula": "V6Al2Sn", "space_group": "C2/m", "property": "altermagnetism and spin splitting", "method": {"name": "r²SCAN", "program": "dft", "known_error": "Its classing of a given order agreed with a second analysis for all 137 antiferromagnets in our tests, so it is as sure as the calculated order and structure."}, "notes": ["In the calculated order, spins are opposed in all of the V1–V3 pairs at 2.59 Å and in all of the V1–V2 pairs at 2.61 Å. An element's sites are numbered as they come in the structure. The real crystal's pattern can be another.", "The values leave out spin–orbit coupling.", "The remaining notes are on the crystal's structure and ground state.", "r²SCAN can give a metal moments that are too large, or that the real one lacks, and can choose the wrong order."], "structure": {"cell": {"a": 12.716, "b": 3.294, "c": 6.821, "beta": 110.14}, "sites": [["V", "4i", 0.1172, 0, 0.6901], ["V", "4i", 0.229, 0, 0.3357], ["V", "4i", 0.3296, 0, 0.9979], ["Al", "4i", 0.4367, 0, 0.6331], ["Sn", "2a", 0, 0, 0]], "relaxed_in": "r²SCAN", "starting_structure": "a calculated one from the Alexandria database"}, "values": {"is_altermagnet": false, "largest_spin_moment_within_a_sphere_μB": 1.17}, "ground_state": {"method": "r²SCAN", "program": "dft", "energy_above_hull_meV_per_atom": 116, "magnetic_order": "antiferromagnetic"}, "notes_on_the_results": {"notes": ["It isn't an altermagnet, since an inversion takes one spin's atoms to the other's, which makes the two spins' bands the same at every k-point. None of the orders that were searched is one."]}}